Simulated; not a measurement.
{"formula": "Hf2SeS3", "space_group": "P-3m1", "property": "orbital make-up of the electronic states", "method": {"name": "r²SCAN+rVV10, with Löwdin's projections of the states", "program": "our DFT code", "known_error": "In our tests on 61 crystals, our DFT code and VASP agreed within 0.05 eV on a centre and 1 point on a share nine times in ten, but another choice of orbitals often changes a share by 10 to 60% of itself, and typically moves a centre by 0.1 eV, or by 0.3 for an early metal's d and 0.7 for a metal's p."}, "notes": ["Our DFT code projects the states on free atoms' orbitals, made orthogonal by Löwdin's method, and our own script averages over energy, so counts and shares are approximate.", "A shell's centre is the mean energy of the middle 80% of its filled states, over all its element's atoms, and its marks are the means around their 10% and 90% points. Its count includes its share of the bonds, so a formally empty shell has one too.", "Energies are from the valence-band top, and states are counted down to −17 eV. A shell may have gaps between its marks, so its centre is a mean and needn't be a level. Weight in a distant band can pull a mark far out, and the centre too.", "The shares of the highest filled and the lowest empty state are means over any states that are degenerate with them. Those within 0.3 eV can differ, since a flatter band nearby can outweigh that state.", "The rest of the states lies in shells that aren't named, such as most elements' outer s, or in no orbital, as between the atoms. Most metals' empty p shells aren't projected on, so their neighbours' counts and shares take in part of that weight.", "These states are calculated without spin–orbit coupling, which would split Hf 5d and Se 4p."], "caution": "The crystal's structure or ground state is in some doubt; see the notes after the results.", "values": {"filled_shells": {"Hf 5d": {"electrons_per_atom": 2.6, "centre_eV": null, "lower_mark_eV": null, "upper_mark_eV": -1.7}, "Se 4p": {"electrons_per_atom": 4.5, "centre_eV": -2.19, "lower_mark_eV": -4.1, "upper_mark_eV": -0.7}, "S 3p": {"electrons_per_atom": 4.6, "centre_eV": -2.67, "lower_mark_eV": -4.3, "upper_mark_eV": -1.0}}, "shares_within_0.3_eV_of_the_valence_band_top_percent": {"S 3p": 60, "Se 4p": 35, "Hf 5d": 3, "the rest": 2}, "shares_within_0.3_eV_of_the_conduction_band_bottom_percent": {"Hf 5d": 73, "S 3p": 10, "Se 4p": 8, "the rest": 8}, "shares_of_the_highest_filled_state_percent": {"S 3p": 65, "Se 4p": 32, "the rest": 2}, "shares_of_the_lowest_empty_state_percent": {"Hf 5d": 77, "Se 4p": 10, "S 3p": 6, "the rest": 7}}, "structure": {"cell": {"a": 7.316, "c": 5.995}, "sites": [["Hf", "1a", 0, 0, 0], ["Hf", "3e", 0.5, 0, 0], ["Se", "2d", "1/3", "2/3", 0.2693], ["S", "6i", 0.1669, 0.8331, 0.7631]], "relaxed_in": "r²SCAN+rVV10", "starting_structure": "a calculated one from the Alexandria database"}, "ground_state": {"method": "r²SCAN+rVV10", "program": "our DFT code", "energy_above_hull_meV_per_atom": 3, "magnetic_order": "none"}, "notes_on_the_results": {"notes": ["Part of Hf 5d lies far down, among the s bands, which pull its lower mark down to −11.5 eV, and can pull its centre too, which comes out at −3.84 eV, so neither is given as a value.", "The remaining notes are on the crystal's structure and ground state.", "At its size, the gap in r²SCAN+rVV10 is typically 20 to 40% too narrow, by our tests, and can be under half the real one."]}, "run_times": {"this_property": ["Our DFT code, r²SCAN+rVV10 single point with density of states (12 atoms, 80 k-points, 810-point k-mesh for the density of states): 17 s on 16 vCPUs (AMD EPYC)."]}}